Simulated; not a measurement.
{"formula": "Sr2BiSbO6", "space_group": "P2_1/c", "property": "band gap under pressure", "method": {"name": "r²SCAN, from cells of slightly less and more volume with the shape and atoms relaxed, at 0 K", "program": "dft", "known_error": "In our tests of r²SCAN on nine mostly stiff crystals without moments, the gap's dE/d ln V was on average 1.0 eV from the measured one and its dE/dP 7 meV per GPa, though a soft crystal's error per GPa can be many times that."}, "notes": ["The slopes leave out spin–orbit coupling, which can change them.", "The remaining notes are on the crystal's structure and ground state.", "With spin–orbit coupling a gap in r²SCAN is usually too narrow, so it needn't be nearer the real one than the gap without."], "caution": "The crystal's structure or ground state is in some doubt; see the notes after the results.", "values": {"gap_slope_with_pressure_meV_per_GPa": 18.0, "gap_slope_with_log_volume_eV": -2.44, "least_direct_gap_slope_with_log_volume_eV": -3.46, "hydrostatic_bulk_modulus_GPa": 135}, "structure": {"cell": {"a": 5.867, "b": 5.999, "c": 10.189, "beta": 124.9}, "sites": [["Sr", "4e", 0.2614, 0.045, 0.7497], ["Bi", "2a", 0, 0, 0], ["Sb", "2d", 0.5, 0, 0.5], ["O", "4e", 0.1774, 0.0343, 0.2713], ["O", "4e", 0.2719, 0.6879, 0.0462], ["O", "4e", 0.3715, 0.2267, 0.0539]], "relaxed_in": "r²SCAN", "starting_structure": "a calculated one from the Alexandria database"}, "ground_state": {"method": "r²SCAN", "program": "dft", "energy_above_hull_meV_per_atom": 5, "band_gap_eV": 2.6, "band_gap_with_spin_orbit_eV": 2.25, "magnetic_order": "none"}, "notes_on_the_results": {"notes": ["With 2% less and more volume (steps of 0.02 in ln V), and the shape and atoms relaxed, the pressure changes by +2.82 and −2.58 GPa, which is a bulk modulus of 135 GPa. Each 1% of volume changes a by 0.33%, b by 0.31% and c by 0.34%, and the angles too.", "The r²SCAN gap changes by +48 meV when squeezed and by −49 meV when stretched, so dE/d ln V is −2.44 eV and dE/dP is 18.0 meV per GPa.", "The least direct gap changes by +68 meV when squeezed and by −71 meV when stretched, so its dE/d ln V is −3.46 eV and its dE/dP is 25.7 meV per GPa.", "The remaining notes are on the crystal's structure and ground state.", "Learned potentials relaxed some other structures of this formula and put them higher, and DFT didn't calculate them, so one may still be lower.", "Without spin–orbit coupling, a wide gap in r²SCAN of an oxide of Bi is typically within about 10% of the measured edge of absorption."]}, "run_times": {"this_property": ["r²SCAN relaxation in a fixed cell, 7 runs (20 atoms, 140 k-points): from 11 s (1 step) to 26 s (4 steps) on 16 vCPUs (AMD EPYC), summing to 2.2 min.", "r²SCAN single point with band energies, 3 runs (20 atoms, 36 k-points, bands at 60 k-points): 7 to 12 s each on 16 vCPUs (AMD EPYC), summing to 29 s.", "Together these used 43 vCPU-minutes."]}}